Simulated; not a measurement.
{"formula": "Fe2P2O7", "space_group": "P-1", "property": "vacancy", "of": {"defect": "P vacancy", "charge": 0}, "method": {"name": "r²SCAN+U (U = 2.5 eV on Fe) supercell, relaxed in a fixed cell", "program": "dft", "known_error": ""}, "notes": ["Only the neutral defect was calculated, though in a crystal with a gap a charged one may cost less.", "The remaining notes are on the crystal's structure and ground state.", "In our tests on oxides, the gap in r²SCAN with a U missed measured ones by 0.5 eV on average, and was about as often too wide as too narrow.", "r²SCAN+U can choose the wrong magnetic order, or give one to a crystal that really has none."], "values": {"formation_energy_with_its_atom_put_in_its_element_eV": null, "element_as": null, "change_of_net_moment_muB": null}, "structure": {"cell": {"a": 4.503, "b": 5.253, "c": 5.525, "alpha": 103.7, "beta": 97.93, "gamma": 99.09}, "sites": [["Fe", "2i", 0.4826, 0.318, 0.6991], ["P", "2i", 0.0914, 0.784, 0.7868], ["O", "1a", 0, 0, 0], ["O", "2i", 0.2126, 0.3812, 0.3698], ["O", "2i", 0.2757, 0.9351, 0.6355], ["O", "2i", 0.2786, 0.6223, 0.9195]], "relaxed_in": "r²SCAN+U (U = 2.5 eV on Fe)", "starting_structure": "a measured one from the Crystallography Open Database"}, "ground_state": {"method": "r²SCAN+U", "program": "dft", "energy_above_hull_meV_per_atom": 0, "magnetic_order": "antiferromagnetic"}, "notes_on_the_results": {"notes": ["Its energy isn't settled. Of the 64 atoms over 5.0 Å away, it moves 4 by more than the 0.5 Å that is allowed. The largest such move is O's 0.88 Å, so the supercell may be too small for it, or the crystal unstable. In a supercell of 110 atoms that repeats every 11.2 Å, the calculation gave 8.51 eV for the vacancy, against black P (space group Cmce; measured enthalpies usually start from red P or else from white P, which lies higher). The cell's net moment changed by 3.00 μB. A lone vacancy's energy in this crystal may be very different, so nothing here counts as a value. A learned potential (PET-OMat) gave DFT its first guess. Ten further starting structures for DFT had a new bond or two between the vacancy's anions, or one anion moved into the empty site. Those gave no clearly lower form."]}, "run_times": {"this_property": ["The learned potential PET-OMat, relaxations of a supercell with a vacancy (109 atoms, 1 defect position): 4.9 min on 16 vCPUs (AMD EPYC).", "r²SCAN+U relaxation in a fixed cell, 14 runs (8 k-points, spin-polarised): from 5.8 min (110 atoms, 10 steps) to 40 min (109 atoms, 46 steps) on 16 vCPUs, summing to 4.3 h.", "r²SCAN+U single point, 5 runs (spin-polarised): from 9 s (22 atoms, 40 k-points) to 7.0 min (109 atoms, 8 k-points) on 16 vCPUs (AMD EPYC), summing to 15 min.", "Together these used 75 vCPU-hours.", "Its runs, timed or not, include those on the perfect crystal, but not any shared ones behind its element's energy."]}}